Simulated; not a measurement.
{"material": "amorphous Sn₁₅Ge₁₂Se₇₃", "nominal_atomic_percent": {"Ge": 12.0, "Se": 73.0, "Sn": 15.0}, "how_its_cells_were_made": "A learned potential (a NEP) cooled 6 melts of about 100 atoms (starting temperature 1200 K) at 0.7 K/ps, under 0.3 GPa, and another, PET-MAD, annealed them. VASP, in r²SCAN+rVV10 without spin, then relaxed each glass's atoms and volume at 0 K. The melts were cooled under a load, which was chosen to bring six trial glasses near their measured densities. So fast a quench leaves more disorder than a real glass has, and the composition may really crystallise or unmix.", "cell": "Number 1 of 6. One cell's values scatter about the glass's.", "atoms_in_the_cell": {"Ge": 12, "Se": 73, "Sn": 15}, "structure": {"method": "A learned potential's quench, last relaxed in r²SCAN+rVV10 by our DFT code.", "cubic_cell_side_angstrom": 14.491, "positions_angstrom": {"Ge": [[3.34, 10.65, 1.04], [4.94, 7.38, 6.81], [4.51, 6.01, 11.44], [12.05, 2.2, 0.55], [6.72, 9.37, 14.02], [3.96, 3.05, 2.54], [10.89, 3.51, 11.78], [11.89, 12.91, 1.55], [12.15, 6.03, 5.98], [6.44, 0.86, 8.12], [10.32, 3.21, 2.87], [13.84, 7.98, 12.23]], "Se": [[13.83, 7.16, 14.42], [7.26, 14.28, 6.17], [7.22, 7.21, 13.18], [6.07, 7.8, 11.1], [11.39, 12.12, 11.77], [6.94, 10.73, 7.07], [1.12, 0.11, 7.73], [11.67, 12.59, 3.9], [10.36, 5.77, 11.97], [11.45, 3.78, 9.36], [0.82, 9.87, 12.17], [5.16, 4.38, 1.06], [6.57, 13.67, 13.71], [6.33, 1.32, 0.2], [6.53, 14.06, 10.1], [13.4, 11.21, 0.89], [10.67, 8.81, 14.35], [2.13, 10.63, 6.48], [2.69, 6.73, 6.29], [10.08, 1.85, 4.75], [0.72, 13.26, 3.77], [1.21, 5.51, 2.86], [10.32, 10.31, 7.84], [9.63, 12.81, 0.91], [8.03, 2.6, 8.3], [5.04, 7.12, 3.24], [4.61, 11.77, 2.69], [9.03, 10.88, 5.94], [0.23, 13.9, 11.94], [3.78, 0.52, 4.85], [9.7, 2.24, 0.79], [13.43, 3.99, 5.77], [1.61, 9.92, 4.21], [8.92, 8.81, 8.9], [9.35, 1.85, 12.09], [0.08, 6.13, 10.93], [4.7, 8.87, 8.62], [14.42, 11.55, 6.74], [0.87, 2.1, 8.96], [7.57, 10.88, 12.37], [1.65, 9.08, 1.43], [8.67, 13.2, 9.65], [13.15, 7.49, 7.51], [4.03, 11.25, 11.25], [6.04, 4.12, 11.56], [9.78, 5.82, 6.46], [0.13, 1.06, 4.18], [7.29, 9.96, 1.76], [13.24, 0.18, 0.66], [9.62, 6.49, 8.69], [6.41, 5.53, 7.08], [5.79, 12.49, 5.94], [13.9, 10.99, 8.96], [2.65, 1.51, 1.21], [5.8, 8.61, 4.94], [11.9, 8.73, 11.06], [5.46, 1.88, 3.96], [11.99, 0.18, 7.37], [2.24, 4.02, 12.99], [12.91, 3.38, 13.12], [4.32, 1.91, 8.02], [2.47, 4.01, 4.14], [3.24, 5.41, 9.55], [3.06, 6.18, 13.32], [4.38, 9.48, 13.75], [12.63, 3.66, 2.37], [3.54, 0.89, 11.71], [12.38, 7.06, 3.81], [2.26, 12.57, 0.08], [10.64, 8.65, 4.15], [3.44, 12.47, 9.32], [8.25, 6.0, 1.57], [8.76, 4.87, 3.55]], "Sn": [[12.21, 0.42, 4.8], [1.98, 8.43, 8.34], [3.0, 13.83, 2.65], [9.91, 1.04, 9.58], [11.63, 5.7, 14.47], [9.83, 11.1, 13.51], [12.25, 6.49, 9.79], [13.67, 11.74, 12.87], [9.28, 8.35, 1.97], [2.56, 7.61, 3.61], [4.18, 13.25, 12.88], [5.39, 4.03, 8.93], [0.95, 12.93, 9.7], [4.44, 2.63, 13.49], [13.1, 2.47, 7.84]]}}, "density": {"method": "The volume that VASP's r²SCAN+rVV10 gave after the learned potential's quench.", "known_error": "It was about 4% under the measured density in 32 chalcogenide glasses and films.", "g_per_cm3": 4.59}, "thermal_conductivity": {"method": "Calculated by the harmonic theory of Allen and Feldman, in r²SCAN+rVV10 without spin, by our plane-wave PAW DFT code. That relaxed the cell's atoms again at its volume, to 0.003 eV/Å, and found its force constants by perturbation theory, at 300 eV and Γ. They were interpolated to 4×4×4 wavevectors, with the long-ranged forces of the Born charges. A mode's diffusivity sums its couplings to the others by the heat flux, and we gave that sum's delta function a Gaussian's standard deviation of 0.37 meV, which is four spacings of the lower half of the modes. The modes have Bose–Einstein statistics, and the structure is frozen at every temperature. Anharmonicity, the long free paths of sound waves, any electrons' heat and a film's interfaces are left out.", "known_error": "It usually reads low, and it failed its check on changes. For about 35 chalcogenide glasses and films at room temperature, it gave a median of about 0.75 of the measured value, and 0.6 to 1.15 for eight in ten. Most bulk selenides read about 0.7, as did Ge₂Sb₂Te₅, the best-measured film, while one laboratory's films and two Te-rich glasses mostly read high. It followed the changes among bulk Ge–Ga–Se glasses, but among like tellurides it did worse than assuming none. Other temperatures are unchecked, and many such glasses soften or crystallise below 600 K.", "at_300_k_w_per_m_k": 0.134, "along_x_y_and_z_at_300_k_w_per_m_k": [0.101, 0.156, 0.147], "by_temperature_w_per_m_k": {"100 K": 0.123, "150 K": 0.129, "200 K": 0.132, "250 K": 0.134, "300 K": 0.134, "400 K": 0.135, "500 K": 0.136, "600 K": 0.136}}, "dielectric_response": {"method": "Perturbation theory in r²SCAN+rVV10 by our DFT code, on one shifted k-point, with the ions' part from the harmonic modes at Γ. One soft mode can dominate that part in a cell.", "known_error": "These weren't checked against measurements, and defect levels in a quenched cell's gap can inflate them. In 99 chalcogenide cells the electronic constant was a median 6% above that of a method in VASP, and the static one 9%.", "electronic_dielectric_constant": 7.92, "static_dielectric_constant": 12.8, "mean_born_charges_e": {"Ge": 2.37, "Se": -1.01, "Sn": 3.01}}, "run_times": ["r²SCAN+rVV10 relaxation, perturbation theory with a field and Allen–Feldman sums in our DFT code (100 atoms): 1,108 s on 16 vCPUs (AMD EPYC)."]}